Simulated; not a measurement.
{"formula": "Ba2Mg3Si4", "space_group": "C2/m", "property": "surface energy and work function", "of": {"face": "(0 0 1)", "termination": "Si, with Ba at 0.50 Å beneath it as cut"}, "method": {"name": "r²SCAN on a slab", "program": "dft", "known_error": "In our r²SCAN tests, work functions were 0.2 eV too low on average and up to 0.7 (37 faces of 16 crystals), and five elements' mean surface energies within 21% of measurement; compounds' are untested."}, "notes": ["The surface stress is rough: in our test on one face of a metal, it went from 0.8 to 1.9 N/m with the mesh and the thickness.", "The cut breaks 14.3 Ba–Si (3.42 Å), 7.1 Ba–Mg (3.84 Å) and 3.6 Si–Si (2.40 Å) bonds per nm², for the two new faces together.", "The slab is bare and stoichiometric. A learned potential (PET-OMat) chose its cut and starting positions, from which r²SCAN relaxed it. A reconstruction may have been missed, and no other thickness was tried."], "structure": {"cell": {"a": 12.092, "b": 4.628, "c": 15.677, "beta": 94.85}, "sites": [["Ba", "4i", 0.0596, 0, 0.3654], ["Ba", "4i", 0.1585, 0, 0.0898], ["Mg", "4i", 0.1042, 0, 0.8448], ["Mg", "4i", 0.2192, 0, 0.5688], ["Mg", "4i", 0.3388, 0, 0.2948], ["Si", "4i", 0.2787, 0, 0.7455], ["Si", "4i", 0.401, 0, 0.4702], ["Si", "4i", 0.4407, 0, 0.0577], ["Si", "4i", 0.4754, 0, 0.7954]], "relaxed_in": "r²SCAN", "starting_structure": "a calculated one from the Materials Project", "slab": {"atoms": 18, "thickness_A": 15.6, "surface_cell": {"a": 4.63, "b": 6.47, "gamma": 110.9}}}, "values": {"surface_energy_J_per_m2": 0.62, "work_function_eV": 3.34, "tensile_surface_stress_averaged_over_directions_N_per_m": 1.3, "outer_atoms_move_out_from_slab_middle_A": {"Si": -0.03}}, "ground_state": {"method": "r²SCAN", "program": "dft", "energy_above_hull_meV_per_atom": 0, "magnetic_order": "none"}, "run_times": {"this_property": ["The learned potential PET-OMat, first guess at the structure, which DFT may not use (18 atoms): 10 s on 4 vCPUs (AMD EPYC).", "The learned potential PET-OMat, screening and relaxations of candidate slabs, 3 runs (at most 112 atoms): from 31 s (1 face) to 5.5 min (15 faces) on 16 vCPUs (AMD EPYC), summing to 6.7 min.", "r²SCAN relaxation in a fixed cell, 4 runs (cell with vacuum, 4 steps): from 65 s (18 atoms, 64 k-points) to 14 min (90 atoms, 9 k-points) on 16 vCPUs, summing to 20 min.", "r²SCAN single point, 7 runs: from 17 s (18 atoms, 144 k-points, cell with vacuum) to 6.1 min (90 atoms, 20 k-points, cell with vacuum) on 16 vCPUs, summing to 14 min.", "Together these used 11 vCPU-hours.", "These runs were for 4 cuts of its faces together."]}}